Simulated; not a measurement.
{"formula": "Sc4GeTe3", "space_group": "Cmmm", "property": "thermal expansion", "method": {"name": "the quasi-harmonic approximation to first order (Grüneisen's relation), by finite displacements in r²SCAN", "program": "The DFT code for the forces and stresses, with our own scripts for the phonons and their sums", "known_error": "In our test of r²SCAN on 24 metals, mostly elements, the mean coefficient near 300 K was typically 10% from the measured one, and nine in ten were within 27%, while along an axis r²SCAN and PBEsol differed by up to 7 × 10⁻⁶/K in seven metals, and by 17 in a layered one."}, "notes": ["The phonons are frozen waves at 2 special wavevectors, in supercells of up to 32 atoms, with the crystal pulled and pushed by up to 0.8%.", "The modes and the stiffness are kept as at 0 K, so above 300 K a real crystal's coefficient usually rises further than these do.", "The full quasi-harmonic approximation, which lets the crystal soften as it swells, is no surer than the first order. Here the full approximation takes each frequency as a straight line in the strain. In our test on seven cubic crystals, a fifth to a third of its rise over the first-order value came from that simplification.", "In our test, a finer set of wavevectors typically moved the Grüneisen parameter of a group of modes by under 0.1, but by up to 0.4, and its mean frequency by up to 6%.", "The listed modes are at the volume of 0 K, and their Grüneisen parameters are for pressure from all sides. A single mode's is less sure than a group's, above all at a low frequency.", "In a metal the axes are much less sure than their mean.", "Left out are defects, melting and other changes of phase, and any anharmonicity beyond the modes' shift with strain.", "A mean coefficient is over the directions, and at one temperature unless a range is named. The bulk moduli are Reuss's bound. Those at 0 and 300 K are the static lattice's at those temperatures' volumes, so they have only the softening that comes from swelling. The modes are grouped by frequency, and their Grüneisen parameters are weighted by heat capacity. Those, the thermal pressures and any compliances are at the volume of 0 K with zero-point motion, and the mean coefficient is the thermal pressure over three times the modulus there.", "Wavevectors q are in the reciprocal axes of the conventional cell.", "The values leave out spin–orbit coupling."], "structure": {"cell": {"a": 8.271, "b": 11.621, "c": 4.076}, "sites": [["Sc", "4g", 0.2794, 0, 0], ["Sc", "4j", 0, 0.2689, 0.5], ["Ge", "2c", 0.5, 0, 0.5], ["Te", "2d", 0, 0, 0.5], ["Te", "4e", 0.25, 0.25, 0]], "relaxed_in": "r²SCAN", "starting_structure": "a calculated one from the Alexandria database"}, "values": {"mean_linear_expansion_at_300_K_1e-6_per_K": 12.6, "expansion_by_axis_at_300_K_1e-6_per_K": {"a": 12.2, "b": 13.2, "c": 12.5}, "thermal_pressure_by_axis_at_300_K_MPa_per_K": {"a": 2.5, "b": 2.5, "c": 2.6}, "compliances_at_0_K_per_TPa": {"S11": 11.0, "S22": 7.49, "S33": 10.6, "S12": -1.28, "S13": -4.81, "S23": -1.04}, "mean_linear_expansion_by_temperature_1e-6_per_K": {"100 K": 8.6, "200 K": 11.8, "300 K": 12.6, "400 K": 13.0, "500 K": 13.2, "700 K": 13.4, "1000 K": 13.7, "1300 K": 13.9}, "mean_linear_expansion_from_300_to_1000_K_1e-6_per_K": 13.3, "fully_quasi_harmonic_expansion_at_300_K_1e-6_per_K": 13.5, "electrons_part_of_expansion_1e-6_per_K": 0.2, "mean_gruneisen_parameter_at_300_K": 1.56, "mean_frequency_by_third_of_the_modes_cm-1": {"lowest": 82, "middle": 145, "highest": 215}, "gruneisen_parameter_by_third_of_the_modes": {"lowest": 1.0, "middle": 1.9, "highest": 1.8}, "part_of_mean_expansion_by_third_of_the_modes_1e-6_per_K": {"lowest": 2.8, "middle": 5.0, "highest": 4.6}, "thermal_pressure_at_300_K_MPa_per_K": 2.5, "zero_point_swelling_percent_of_volume": 0.45, "volume_at_300_K_Å3_per_atom": 24.79, "density_at_300_K_g_per_cm3": 5.32, "static_bulk_modulus_GPa": 68, "bulk_modulus_at_0_K_GPa": 67, "bulk_modulus_at_300_K_GPa": 65, "heat_capacity_at_constant_pressure_at_300_K_J_per_K_mol_atoms": 24.6, "specific_heat_at_300_K_J_per_g_K": 0.309, "electrons_part_of_heat_capacity_J_per_K_mol_atoms": 0.3, "calculated_wavevectors": [{"at": "q = (1/2, 1/2, 1/4)", "percent_of_zone": 50.0, "modes_as_cm-1_and_gruneisen_parameter": [[57, -0.1], [59, -0.1], [77, 0.3], [80, 0.4], [83, 1.8], [84, 1.4], [97, 1.3], [100, 1.5], [119, 2.5], [121, 2.2], [129, 1.7], [134, 1.6], [164, 2.0], [168, 2.1], [169, 2.0], [173, 1.71], [181, 1.79], [212, 1.71], [213, 2.01], [214, 2.03], [219, 1.95], [219, 2.13], [223, 1.72], [233, 1.09]]}, {"at": "q = (0, 1, 1/4)", "percent_of_zone": 50.0, "modes_as_cm-1_and_gruneisen_parameter": [[66, 0.2], [71, 0.2], [82, 1.7], [88, 2.5], [88, 1.7], [89, 1.2], [91, 1.2], [93, 1.2], [106, 1.0], [110, 1.1], [115, 2.3], [130, 1.6], [158, 2.7], [169, 1.5], [177, 2.16], [188, 2.01], [201, 2.09], [204, 2.12], [208, 2.03], [209, 1.8], [211, 1.43], [223, 2.28], [228, 1.31], [230, 1.27]]}]}, "ground_state": {"method": "r²SCAN", "program": "dft", "energy_above_hull_meV_per_atom": 15, "magnetic_order": "none"}, "notes_on_the_results": {"notes": ["The wavevectors were chosen by the learned potentials PET-OMAD and PET-MAD, which give 21.2 and 11.0 × 10⁻⁶/K for the mean coefficient at 300 K, on structures that the potentials relaxed and DFT didn't. In our tests such a set typically missed a denser one's mean coefficient by 1%, and one time in ten by 4%, and an axis by three times as much.", "Modes with a negative Grüneisen parameter cancel under 1% of what the rest adds to the mean coefficient.", "In DFT the crystal has no imaginary mode at the wavevectors that were calculated for these numbers, near the volume that zero-point motion gives it. The electrons are smeared by 0.25 eV, which can hide an instability that comes from states near the Fermi level. The crystal is stable throughout the zone in the learned potentials PET-OMAD, PET-MAD and PET-OMat, on structures that the potentials relaxed and DFT didn't.", "A separate calculation of its harmonic spectrum, by frozen waves, found no imaginary mode at its own wavevectors."]}, "run_times": {"this_property": ["The learned potential PET-OMAD, relaxation, and quasi-harmonic phonons in supercells (8-atom unit cell): 2.0 min on 4 vCPUs (AMD EPYC).", "The learned potential PET-MAD, relaxation, and quasi-harmonic phonons in supercells (8-atom unit cell): 2.5 min on 4 vCPUs (AMD EPYC).", "The learned potential PET-OMat, relaxation, and quasi-harmonic phonons in supercells (8-atom unit cell): 2.1 min on 4 vCPUs (AMD EPYC).", "r²SCAN single point, 20 runs (8 atoms, 432 k-points): 35 to 48 s each on 4 vCPUs (Intel Xeon), summing to 15 min.", "r²SCAN single point, 66 runs (32 atoms): from 28 s (40 k-points) to 2.1 min (36 k-points) on 16 vCPUs, summing to 74 min.", "Together these used 21 vCPU-hours."]}}